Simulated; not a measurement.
{"formula": "BaHfSi3O9", "space_group": "P-6c2", "property": "Seebeck coefficient against doping and temperature", "of": {"carriers": "electrons"}, "method": {"name": "Boltzmann equation at a constant relaxation time, on HSE06's bands with spin–orbit coupling, as our own script fitted them to its levels and r²SCAN's", "program": "The DFT code and BoltzTraP2 26.3.1", "known_error": "In our only tests with gaps over 1 eV in r²SCAN, on three oxides and TiCoSb, whose gaps reach 2.2 eV, it fell short of all 14 measured coefficients, typically by a third. Our checks add no k-points between the lines that a note describes, so a value can occasionally be off by several times what they show, above all where many bands cross near an edge, as in a supercell."}, "notes": ["Each mass is that of one parabolic band with as many electrons and the same conductivity or Seebeck coefficient.", "The values without an axis are for grains of all orientations side by side.", "While one sign of carrier conducts, the coefficient depends on how the relaxation time changes with energy, and not on its length. The second set of values has scattering in proportion to the density of states, which in doped crystals missed measurements by more, nearly always falling short, and sometimes had the wrong sign.", "Doping only moves the Fermi level in the static crystal's bands, which is crude at 10²¹ per cm³. Phonon drag and polarons are left out, and whether the crystal can be so doped or so heated isn't calculated.", "The remaining notes are on the crystal's structure and ground state.", "The gap in r²SCAN is typically 20 to 30% too narrow, by our tests."], "caution": "Some of these results are doubtful; see the notes after them.", "structure": {"cell": {"a": 6.772, "c": 10.021}, "sites": [["Ba", "2a", 0, 0, 0], ["Hf", "2c", "1/3", "2/3", 0], ["Si", "6k", 0.4443, 0.0529, 0.25], ["O", "6k", 0.4202, 0.2827, 0.25], ["O", "12l", 0.0869, 0.4081, 0.1165]], "relaxed_in": "r²SCAN", "starting_structure": "a calculated one from the Materials Project"}, "values": {"net_doping_per_cm3": [1e+18, 1e+19, 1e+20, 1e+21], "seebeck_coefficient_microvolt_per_K": {"300 K": [-430, -238, -86, -60], "600 K": [-538, -342, -171, -91], "900 K": [-622, -425, -243, -115]}, "seebeck_coefficient_with_scattering_by_density_of_states_microvolt_per_K": {"300 K": [-379, -189, -42, 2], "600 K": [-466, -270, -91, -27], "900 K": [-530, -333, -147, null]}, "seebeck_coefficient_by_axis_microvolt_per_K": {"a": {"300 K": [-425, -232, -74, null], "600 K": [-508, -312, -127, 22], "900 K": [-559, -362, -170, 3]}, "c": {"300 K": [-437, null, null, -79], "600 K": [null, null, -206, -112], "900 K": [-663, -466, -284, -136]}}, "conductivity_over_relaxation_time_1e18_per_ohm_m_s": {"300 K": [0.045, 0.44, 3.9, 21], "600 K": [0.038, 0.38, 3.4, 20], "900 K": [0.03, 0.3, 2.8, 19]}, "conductivity_over_relaxation_time_by_axis_1e18_per_ohm_m_s": {"a": {"300 K": [0.037, 0.36, 3.0, 5.2], "600 K": [0.028, 0.27, 2.2, 4.9], "900 K": [0.018, 0.18, 1.5, 4.3]}, "c": {"300 K": [0.06, null, null, 52], "600 K": [null, null, 5.6, 51], "900 K": [0.055, 0.55, 5.4, 50]}}, "fermi_level_above_the_conduction_band_bottom_eV": {"300 K": [-0.06, 0.0, 0.11, 0.31], "600 K": [-0.19, -0.07, 0.08, 0.3], "900 K": [-0.35, -0.17, 0.02, 0.28]}, "conductivity_mass_in_electron_masses": {"300 K": [0.63, 0.64, 0.71, 1.4], "600 K": [0.74, 0.75, 0.84, 1.4], "900 K": [0.93, 0.94, 1.0, 1.4]}, "seebeck_mass_in_electron_masses": {"300 K": [0.61, 0.61, 0.65, 2.0], "600 K": [0.7, 0.71, 0.8, 1.6], "900 K": [0.9, 0.91, 0.99, 1.4]}, "highest_power_factor_over_relaxation_time_1e10_W_per_m_K2_s": {"300 K": 7.5, "600 K": 17, "900 K": 26}, "doping_at_that_power_factor_per_cm3": {"300 K": 1e+21, "600 K": 1e+21, "900 K": 8e+20}, "seebeck_coefficient_at_that_power_factor_microvolt_per_K": {"300 K": -60, "600 K": -92, "900 K": -125}, "with_a_coefficient_of_at_least_100_microvolt_per_K": {"highest_power_factor_over_relaxation_time_1e10_W_per_m_K2_s": {"300 K": 3.2, "600 K": 16}, "doping_at_that_power_factor_per_cm3": {"300 K": 4e+19, "600 K": 7e+20}, "seebeck_coefficient_at_that_power_factor_microvolt_per_K": {"300 K": -134, "600 K": -100}}, "gap_of_these_bands_eV": 6.48}, "ground_state": {"method": "r²SCAN", "program": "dft", "energy_above_hull_meV_per_atom": 0, "magnetic_order": "none"}, "notes_on_the_results": {"notes": ["The bands are r²SCAN's, corrected by a fit to HSE06's own levels at 36 k-points. Near the edges the fit misses a point that is left out of it by about 1 meV, on average.", "The bands have a gap of 6.48 eV, against a gap of 5.34 eV in r²SCAN with spin–orbit coupling.", "Within 0.3 eV of their bottom, the conduction bands have minima at Γ (one valley).", "The sums count the calculated bands' states within 1.2 eV of the band edges, with BoltzTraP2's limit on the Fermi function's argument (fd._FD_XMAX) set to 60. For the second set, our script finds the mean squared velocity at each energy in bins of 0.005 meV, on up to eight randomly shifted k-meshes.", "BoltzTraP2 interpolated the bands from 171 k-points that symmetry leaves distinct, and misses further points near the edges by about 1 meV. The crystal's lattice planes lie up to 10.0 Å apart, so each k-point near a band edge was put on a line of 16 across the zone, at right angles to those planes. As a check, the sums were repeated with lines of half as many, and with a Fourier series that is smoother from one line to the next, each time with other random shifts. That changes the given tables of Seebeck coefficients and conductivities by 5% or less, with a coefficient's size taken as at least 86 μV/K and at most 500. Any that it changes by over 5%, or doesn't give, is null, as is an axis's coefficient wherever its conductivity is. So is any mass or power factor that rests on one, or itself changes by over 10%, or whose best doping isn't settled.", "The highest power factor is sought among the dopings of 10¹⁷ to 10²¹ per cm³ that give the coefficient the carriers' own sign, and leave the Fermi level within 0.5 eV of the gap. At 300 K it is still rising at one of those limits. At 300 and 600 K its coefficient is under 100 μV/K in size, so the carriers' own conduction of heat would leave a poor thermoelectric."]}, "run_times": {"this_property": ["r²SCAN+SOC single point with band energies, 5 runs (28 atoms, 48 k-points): from 17 s (bands at 3 k-points) to 80 s (bands at 48 k-points) on 16 vCPUs (AMD EPYC), summing to 3.9 min.", "Gaussian-process model of a hybrid's correction to the bands, 3 runs: 2 to 3 s each on 4 vCPUs (AMD EPYC), summing to 7 s.", "HSE06+SOC single point with band energies, 5 runs (28 atoms, 18 k-points, bands at 6 k-points, light settings): 3.2 to 4.5 min each on 32 vCPUs, summing to 19 min.", "r²SCAN+SOC single point with band energies, 2 runs (28 atoms, 48 k-points, bands at 48 k-points): 3.4 to 4.6 min each on 16 vCPUs (Intel Xeon).", "BoltzTraP2, band interpolation and Boltzmann transport, 3 runs (28 atoms, 32 bands): from 37 s to 42 s (both of those: 171 irreducible k-points) on 4 vCPUs (Intel Xeon), summing to 1.9 min.", "BoltzTraP2, band interpolation and search for valleys (28 atoms, 32 bands, 81 irreducible k-points): 1 s on 4 vCPUs (Intel Xeon).", "Together these used 13 vCPU-hours."]}}